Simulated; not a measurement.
{"formula": "Ca4Rh7Sn6", "space_group": "Im-3m", "property": "Mössbauer parameters", "of": {"nucleus": "119Sn"}, "method": {"name": "r²SCAN", "program": "dft", "known_error": "In our tests its isomer shifts missed 27 measured ones by 0.12 mm/s on average, and its splittings were typically a quarter off, and too large for tin(II)."}, "notes": ["The parameters are for atoms at rest. Velocities are for the γ ray of 23.87 keV. The splitting has the sign of eQVzz, for the excited level's tabulated quadrupole moment Q of −132 mb (Stone, IAEA, INDC(NDS)-0833, 2021).", "The isomer shift is against CaSnO₃ or SnO₂, from the density at the nucleus by a straight line that is fitted to the measured shifts of 27 sites. How well it ranks similar crystals hasn't been tested.", "Spin–orbit coupling is left out, which can move the gradients at and beside Sn. In our tests it moved some heavy elements' by next to nothing, and Bi's in Bi₂Se₃ by over half."], "structure": {"cell": {"a": 8.76}, "sites": [["Ca", "8c", 0.25, 0.25, 0.25], ["Rh", "2a", 0, 0, 0], ["Rh", "12d", 0.25, 0, 0.5], ["Sn", "12e", 0.3197, 0, 0]], "relaxed_in": "r²SCAN", "starting_structure": "a guess, made by putting other elements into another crystal's structure, and relaxing or resizing it with learned potentials"}, "values": {"sites": {"Sn": {"isomer_shift_mm_per_s": 1.79, "quadrupole_splitting_mm_per_s": -0.37, "Vzz_1e21_V_per_m2": 4.44, "asymmetry": 0, "Vzz_axis": "along ⟨100⟩ (towards a neighbouring Rh)"}}}, "ground_state": {"method": "r²SCAN", "program": "dft", "energy_above_hull_meV_per_atom": 0, "magnetic_order": "none"}, "notes_on_the_results": {"notes": ["By Löwdin's projections, Sn's valence shell holds 1.37 s and 2.80 p electrons, of which the p orbital along the axis of Vzz holds 0.88 electrons, and the two across it 0.96 each on average. These counts move charge from anions to cations, so they compare only between sites with like neighbours, and to about 0.03 electron. In our tests an imbalance of under 0.2 electron followed the gradient poorly. In a few test crystals an s electron was worth about +3.6 mm/s of shift, and a p electron −0.4."]}, "run_times": {"this_property": ["r²SCAN single point with electric field gradients (17 atoms, 9×9×9 k-mesh): 13 s on 16 vCPUs (AMD EPYC).", "r²SCAN single point with electric field gradients (17 atoms, 7×7×7 k-mesh): 28 s on 4 vCPUs (AMD EPYC).", "r²SCAN single point (17 atoms, 7×7×7 k-mesh): 39 s on 4 vCPUs (AMD EPYC).", "Together these used 7.9 vCPU-minutes."]}}